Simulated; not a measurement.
{"formula": "MgRhPd6", "space_group": "P4/mmm", "property": "orbital make-up of the electronic states", "method": {"name": "r²SCAN, with Löwdin's projections of the states", "program": "our DFT code", "known_error": "In our tests on 61 crystals, our DFT code and VASP agreed within 0.05 eV on a centre and 1 point on a share nine times in ten, but another choice of orbitals often changes a share by 10 to 60% of itself, and typically moves a centre by 0.1 eV, or by 0.3 for an early metal's d and 0.7 for a metal's p."}, "notes": ["Our DFT code projects the states on free atoms' orbitals, made orthogonal by Löwdin's method, and our own script averages over energy, so counts and shares are approximate.", "A shell's centre is the mean energy of the middle 80% of its filled states, over all its element's atoms, and its marks are the means around their 10% and 90% points. Its count includes its share of the bonds, so a formally empty shell has one too.", "Energies are from the Fermi level, and states are counted down to −12 eV. A shell may have gaps between its marks, so its centre is a mean and needn't be a level. Weight in a distant band can pull a mark far out, and the centre too.", "Densities of states are of both spins, and are converged to about 5%, except beside narrow peaks and in dips. Those at the Fermi level are averaged over about 0.1 eV, so beside a steep edge they take in its tail.", "The rest of the states lies in shells that aren't named, such as most elements' outer s, or in no orbital, as between the atoms. Most metals' empty p shells aren't projected on, so their neighbours' counts and shares take in part of that weight.", "The remaining notes are on the crystal's structure and ground state.", "r²SCAN can give a metal moments that are too large, or that the real one lacks, and can choose the wrong order."], "caution": "The crystal's structure or ground state is in some doubt; see the notes after the results.", "structure": {"cell": {"a": 3.899, "c": 7.866}, "sites": [["Mg", "1a", 0, 0, 0], ["Rh", "1b", 0, 0, 0.5], ["Pd", "1c", 0.5, 0.5, 0], ["Pd", "1d", 0.5, 0.5, 0.5], ["Pd", "4i", 0, 0.5, 0.2532]], "relaxed_in": "r²SCAN", "starting_structure": "a calculated one from the Alexandria database"}, "values": {"filled_shells": {"Rh 4d": {"electrons_per_atom": 8.2, "centre_eV": -2.47, "lower_mark_eV": -4.9, "upper_mark_eV": -0.5}, "Pd 4d": {"electrons_per_atom": 9.3, "centre_eV": -2.72, "lower_mark_eV": -4.7, "upper_mark_eV": -0.7}}, "states_at_the_fermi_level_per_eV_per_atom": 0.92, "mean_states_per_eV_per_atom_in_ranges_from_the_fermi_level": {"−1.5 to 0 eV": 1.44, "−0.3 to 0 eV": 1.04, "0 to 0.3 eV": 0.79, "0 to 1.5 eV": 0.47}, "shares_at_the_fermi_level_percent": {"Pd 4d": 72, "Rh 4d": 21, "the rest": 8}, "states_at_the_fermi_level_per_eV_per_atom_of_its_element": {"Rh 4d": 1.51, "Pd 4d": 0.88}}, "ground_state": {"method": "r²SCAN", "program": "our DFT code", "energy_above_hull_meV_per_atom": 53, "magnetic_order": "ferromagnetic"}, "notes_on_the_results": {"notes": ["Within 1.5 eV of the Fermi level the density of states, per eV and atom and averaged over about 0.1 eV, is highest (1.97) at the lower end of that range. Within 1.5 eV of the Fermi level it is lowest (0.26) at the upper end of that range.", "The remaining notes are on the crystal's structure and ground state.", "The ground state leaves out spin–orbit coupling, which is strong on Rh, and can change or remove the moments, and with them the order and any gap."]}, "run_times": {"this_property": ["Our DFT code, r²SCAN single point with density of states, 2 runs (8 atoms, 2,601-point k-mesh for the density of states, spin-polarised): 26 s (405 k-points) and 56 s (1,372 k-points) on 16 vCPUs (AMD EPYC)."]}}